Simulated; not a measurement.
{"material": "ZnS₀.₂₅Se₀.₇₅/Ge on Ge(110)", "family": "junctions between semiconductors of different families", "design": {"substrate": "Ge", "face": "110", "first": "ZnS0.25Se0.75", "second": "Ge"}, "junction": "ZnS₀.₂₅Se₀.₇₅/Ge on Ge(110)", "substrate": "Ge", "face": "110", "method": "VASP. Each layer is strained to the substrate's lattice and relaxed in r²SCAN+rVV10. Its band edges are HSE06's, plus the shift that spin–orbit coupling gives the valence edge in r²SCAN. A superlattice of the two, relaxed in r²SCAN, lines them up. An alloy's conduction edge is the centre of its lowest unfolded valley. Its valence edge comes from the centre of its cell's three top levels, split again by the standard three-band formula, with its parents' calculated splitting under this strain and the cell's own strength of spin–orbit coupling.", "check_against_measurements": {"summary": "Against 14 measured junctions between families, the barrier for holes missed by 0.38 eV on average and by up to 0.75. Ten have germanium or its tin alloy as one side, six of them from one laboratory, and all ten steps came out too large in size. Only two join a III–V to a II–VI, and both came out about 0.2 eV too small. The other two, with silicon and copper chloride, came out 0.6 eV too small, and silicon-rich layers were left out of these rules after that was seen. Ten were measured on (001), where the offset depends on the interface's make-up, and all were calculated on (110). Barriers for electrons missed by 0.34 on average, their changes were no better than predicting none, and the gaps weren't scored.", "properties": {"barrier for holes": {"bar": "missed, with values 0.38 eV off on average against a bar of 0.34, though its error in a change is 0.17 where predicting no change has 0.49", "least_change_taken_as_resolved": "0.65 eV"}}, "failed": {"barrier for electrons": "an error in a change of 0.34 eV, against a bar of 0.17 and 0.33 for predicting no change"}}, "limits": "The atoms are at rest and the interfaces abrupt. Each layer is taken as coherent and uniform, whether or not it could be grown so. This method's gaps are mostly too small, by up to about 0.3 eV in cubic III–V compounds, 0.5 in cubic II–VI ones and 0.9 in ZnO, so it can close a narrow gap that is really open. Real interfaces between families mix and dope each other, which is left out. Against the centre of the top levels in cells of 256 atoms, in r²SCAN without spin–orbit coupling, an alloy's valence edge was mostly within 0.04 eV, but up to 0.12 too low in alloys of very unlike anions, whose highest, partly localised level lay up to 0.18 above it. The small cell also mixes the valleys, so the conduction edge can lie 0.3 eV above the cell's lowest level, and is then uncertain by about 0.1.", "definition": "A barrier is the step in energy that a carrier meets in passing from the first layer into the second, as the mean of the superlattice's two interfaces. For electrons it is the second layer's conduction edge less the first's, and for holes the first layer's valence edge less the second's.", "barriers_eV": {"HSE06": {"electrons": -0.023, "holes": -1.609}, "HSE06 with spin–orbit coupling": {"electrons": -0.023, "holes": -1.631}}, "alignment_as_calculated": "of type I, with both carriers in the second layer, though its smaller barrier is near enough to zero for the method's error to change the type", "first_layer": {"material": "ZnS0.25Se0.75", "cell": "one special quasirandom structure of 32 atoms", "unstrained_a_by_Vegards_law_A": 5.578, "mean_strain_in_plane_percent": 1.29, "strain_along_growth_axis_percent": -0.95, "mean_tensile_stress_in_plane_GPa": 1.7, "mean_bond_lengths_A": {"Zn–S": 2.359, "Zn–Se": 2.453}, "band_gap_eV": {"HSE06": 2.443, "HSE06 with spin–orbit coupling": 2.37}, "HSE06_valleys_above_conduction_edge_eV": {"Γ": [0.0], "L": [1.18, 1.18, 1.35, 1.35], "X": [1.37, 1.38, 1.38], "Δ": [1.49, 1.5, 1.5]}, "splitting_of_top_two_valence_bands_from_its_parents_under_this_strain_eV": 0.096, "small_cells_own_highest_level_above_the_valence_edge_eV": 0.022, "structure_before_relaxing": {"cell_A": [[7.99, 0.0, 0.0], [0.0, 11.3, 0.0], [0.0, 0.0, 7.828]], "symbols": ["Zn", "S", "Zn", "S", "Zn", "Se", "Zn", "Se", "Zn", "Se", "Zn", "S", "Zn", "Se", "Zn", "S", "Zn", "Se", "Zn", "Se", "Zn", "Se", "Zn", "Se", "Zn", "Se", "Zn", "Se", "Zn", "Se", "Zn", "Se"], "positions_A": [[0.0, 0.0, 0.978], [0.0, 1.412, 2.936], [1.998, 2.825, 2.936], [1.998, 4.238, 0.978], [0.0, 0.0, 4.893], [0.0, 1.412, 6.85], [1.998, 2.825, 6.85], [1.998, 4.238, 4.893], [0.0, 5.65, 0.978], [0.0, 7.062, 2.936], [1.998, 8.475, 2.936], [1.998, 9.888, 0.978], [0.0, 5.65, 4.893], [0.0, 7.062, 6.85], [1.998, 8.475, 6.85], [1.998, 9.888, 4.893], [3.995, 0.0, 0.978], [3.995, 1.412, 2.936], [5.993, 2.825, 2.936], [5.993, 4.238, 0.978], [3.995, 0.0, 4.893], [3.995, 1.412, 6.85], [5.993, 2.825, 6.85], [5.993, 4.238, 4.893], [3.995, 5.65, 0.978], [3.995, 7.062, 2.936], [5.993, 8.475, 2.936], [5.993, 9.888, 0.978], [3.995, 5.65, 4.893], [3.995, 7.062, 6.85], [5.993, 8.475, 6.85], [5.993, 9.888, 4.893]]}, "structure_after_relaxing": {"cell_A": [[7.99, 0.0, 0.0], [0.0, 11.3, 0.0], [0.0, 0.0, 7.814]], "symbols": ["Zn", "S", "Zn", "S", "Zn", "Se", "Zn", "Se", "Zn", "Se", "Zn", "S", "Zn", "Se", "Zn", "S", "Zn", "Se", "Zn", "Se", "Zn", "Se", "Zn", "Se", "Zn", "Se", "Zn", "Se", "Zn", "Se", "Zn", "Se"], "positions_A": [[0.07, -0.005, 1.037], [0.037, 1.402, 2.921], [1.94, 2.808, 2.869], [1.989, 4.229, 0.992], [0.076, 0.003, 4.821], [0.031, 1.401, 6.843], [1.994, 2.864, 6.902], [1.991, 4.226, 4.872], [0.072, 5.598, 0.978], [0.03, 7.091, 2.917], [1.993, 8.573, 2.93], [1.984, 9.91, 0.985], [0.012, 5.652, 4.884], [0.031, 7.089, 6.851], [1.985, 8.583, 6.837], [1.984, 9.909, 4.875], [3.923, -0.061, 0.982], [3.971, 1.412, 2.923], [6.065, 2.727, 2.924], [6.0, 4.234, 0.99], [3.917, -0.051, 4.877], [3.964, 1.404, 6.844], [5.996, 2.78, 6.841], [6.001, 4.227, 4.87], [3.922, 5.59, 0.987], [3.96, 7.094, 2.917], [5.991, 8.456, 2.92], [6.003, 9.928, 0.984], [3.984, 5.645, 4.876], [3.962, 7.092, 6.85], [6.001, 8.467, 6.846], [6.004, 9.922, 4.875]]}}, "second_layer": {"material": "Ge", "cell": "four atoms", "unstrained_a_by_Vegards_law_A": 5.65, "mean_strain_in_plane_percent": 0.0, "strain_along_growth_axis_percent": -0.0, "mean_tensile_stress_in_plane_GPa": -0.1, "mean_bond_lengths_A": {"Ge–Ge": 2.447}, "band_gap_eV": {"HSE06": 0.812, "HSE06 with spin–orbit coupling": 0.716}, "HSE06_valleys_above_conduction_edge_eV": {"L": [-0.0, -0.0, 0.0, 0.0], "Γ": [0.09], "Δ": [0.24, 0.24, 0.24], "X": [0.44, 0.44, 0.44]}, "r2SCAN_splitting_of_top_two_valence_bands_eV": 0.0, "structure_before_relaxing": {"cell_A": [[3.995, 0.0, 0.0], [0.0, 5.65, 0.0], [0.0, 0.0, 3.995]], "symbols": ["Ge", "Ge", "Ge", "Ge"], "positions_A": [[0.0, 0.0, 0.999], [0.0, 1.412, 2.996], [1.998, 2.825, 2.996], [1.998, 4.238, 0.999]]}, "structure_after_relaxing": {"cell_A": [[3.995, 0.0, 0.0], [0.0, 5.65, 0.0], [0.0, 0.0, 3.995]], "symbols": ["Ge", "Ge", "Ge", "Ge"], "positions_A": [[0.0, 0.0, 0.999], [0.0, 1.412, 2.996], [1.998, 2.825, 2.996], [1.998, 4.238, 0.999]]}}, "superlattice_before_relaxing": {"cell_A": [[7.99, 0.0, 0.0], [0.0, 11.3, 0.0], [0.0, 0.0, 31.608]], "symbols": ["Zn", "S", "Zn", "S", "Zn", "Se", "Zn", "Se", "Zn", "Se", "Zn", "S", "Zn", "Se", "Zn", "S", "Zn", "Se", "Zn", "Se", "Zn", "Se", "Zn", "Se", "Zn", "Se", "Zn", "Se", "Zn", "Se", "Zn", "Se", "Zn", "S", "Zn", "S", "Zn", "Se", "Zn", "Se", "Zn", "Se", "Zn", "S", "Zn", "Se", "Zn", "S", "Zn", "Se", "Zn", "Se", "Zn", "Se", "Zn", "Se", "Zn", "Se", "Zn", "Se", "Zn", "Se", "Zn", "Se", "Ge", "Ge", "Ge", "Ge", "Ge", "Ge", "Ge", "Ge", "Ge", "Ge", "Ge", "Ge", "Ge", "Ge", "Ge", "Ge", "Ge", "Ge", "Ge", "Ge", "Ge", "Ge", "Ge", "Ge", "Ge", "Ge", "Ge", "Ge", "Ge", "Ge", "Ge", "Ge", "Ge", "Ge", "Ge", "Ge", "Ge", "Ge", "Ge", "Ge", "Ge", "Ge", "Ge", "Ge", "Ge", "Ge", "Ge", "Ge", "Ge", "Ge", "Ge", "Ge", "Ge", "Ge", "Ge", "Ge", "Ge", "Ge", "Ge", "Ge", "Ge", "Ge", "Ge", "Ge"], "positions_A": [[0.07, 11.295, 1.037], [0.037, 1.402, 2.921], [1.94, 2.808, 2.869], [1.989, 4.229, 0.992], [0.076, 0.003, 4.821], [0.031, 1.401, 6.843], [1.994, 2.864, 6.902], [1.991, 4.226, 4.872], [0.072, 5.598, 0.978], [0.03, 7.091, 2.917], [1.993, 8.573, 2.93], [1.984, 9.91, 0.985], [0.012, 5.652, 4.884], [0.031, 7.089, 6.851], [1.985, 8.583, 6.837], [1.984, 9.909, 4.875], [3.923, 11.239, 0.982], [3.971, 1.412, 2.923], [6.065, 2.727, 2.924], [6.0, 4.234, 0.99], [3.917, 11.249, 4.877], [3.964, 1.404, 6.844], [5.996, 2.78, 6.841], [6.001, 4.227, 4.87], [3.922, 5.59, 0.987], [3.96, 7.094, 2.917], [5.991, 8.456, 2.92], [6.003, 9.928, 0.984], [3.984, 5.645, 4.876], [3.962, 7.092, 6.85], [6.001, 8.467, 6.846], [6.004, 9.922, 4.875], [0.07, 11.295, 8.851], [0.037, 1.402, 10.735], [1.94, 2.808, 10.683], [1.989, 4.229, 8.805], [0.076, 0.003, 12.634], [0.031, 1.401, 14.657], [1.994, 2.864, 14.715], [1.991, 4.226, 12.686], [0.072, 5.598, 8.792], [0.03, 7.091, 10.731], [1.993, 8.573, 10.744], [1.984, 9.91, 8.799], [0.012, 5.652, 12.698], [0.031, 7.089, 14.665], [1.985, 8.583, 14.651], [1.984, 9.909, 12.689], [3.923, 11.239, 8.796], [3.971, 1.412, 10.736], [6.065, 2.727, 10.738], [6.0, 4.234, 8.803], [3.917, 11.249, 12.691], [3.964, 1.404, 14.658], [5.996, 2.78, 14.655], [6.001, 4.227, 12.684], [3.922, 5.59, 8.8], [3.96, 7.094, 10.731], [5.991, 8.456, 10.734], [6.003, 9.928, 8.798], [3.984, 5.645, 12.689], [3.962, 7.092, 14.664], [6.001, 8.467, 14.66], [6.004, 9.922, 12.689], [7.99, 0.0, 16.626], [7.99, 1.412, 18.624], [1.998, 2.825, 18.624], [1.998, 4.238, 16.626], [7.99, 0.0, 20.621], [7.99, 1.412, 22.619], [1.998, 2.825, 22.619], [1.998, 4.238, 20.621], [7.99, 0.0, 24.617], [7.99, 1.412, 26.614], [1.998, 2.825, 26.614], [1.998, 4.238, 24.617], [7.99, 0.0, 28.612], [7.99, 1.412, 30.609], [1.998, 2.825, 30.609], [1.998, 4.238, 28.612], [7.99, 5.65, 16.626], [7.99, 7.062, 18.624], [1.998, 8.475, 18.624], [1.998, 9.888, 16.626], [7.99, 5.65, 20.621], [7.99, 7.062, 22.619], [1.998, 8.475, 22.619], [1.998, 9.888, 20.621], [7.99, 5.65, 24.617], [7.99, 7.062, 26.614], [1.998, 8.475, 26.614], [1.998, 9.888, 24.617], [7.99, 5.65, 28.612], [7.99, 7.062, 30.609], [1.998, 8.475, 30.609], [1.998, 9.888, 28.612], [3.995, 0.0, 16.626], [3.995, 1.412, 18.624], [5.993, 2.825, 18.624], [5.993, 4.238, 16.626], [3.995, 0.0, 20.621], [3.995, 1.412, 22.619], [5.993, 2.825, 22.619], [5.993, 4.238, 20.621], [3.995, 0.0, 24.617], [3.995, 1.412, 26.614], [5.993, 2.825, 26.614], [5.993, 4.238, 24.617], [3.995, 0.0, 28.612], [3.995, 1.412, 30.609], [5.993, 2.825, 30.609], [5.993, 4.238, 28.612], [3.995, 5.65, 16.626], [3.995, 7.062, 18.624], [5.993, 8.475, 18.624], [5.993, 9.888, 16.626], [3.995, 5.65, 20.621], [3.995, 7.062, 22.619], [5.993, 8.475, 22.619], [5.993, 9.888, 20.621], [3.995, 5.65, 24.617], [3.995, 7.062, 26.614], [5.993, 8.475, 26.614], [5.993, 9.888, 24.617], [3.995, 5.65, 28.612], [3.995, 7.062, 30.609], [5.993, 8.475, 30.609], [5.993, 9.888, 28.612]]}, "superlattice_after_relaxing": {"cell_A": [[7.99, 0.0, 0.0], [0.0, 11.3, 0.0], [0.0, 0.0, 31.608]], "symbols": ["Zn", "S", "Zn", "S", "Zn", "Se", "Zn", "Se", "Zn", "Se", "Zn", "S", "Zn", "Se", "Zn", "S", "Zn", "Se", "Zn", "Se", "Zn", "Se", "Zn", "Se", "Zn", "Se", "Zn", "Se", "Zn", "Se", "Zn", "Se", "Zn", "S", "Zn", "S", "Zn", "Se", "Zn", "Se", "Zn", "Se", "Zn", "S", "Zn", "Se", "Zn", "S", "Zn", "Se", "Zn", "Se", "Zn", "Se", "Zn", "Se", "Zn", "Se", "Zn", "Se", "Zn", "Se", "Zn", "Se", "Ge", "Ge", "Ge", "Ge", "Ge", "Ge", "Ge", "Ge", "Ge", "Ge", "Ge", "Ge", "Ge", "Ge", "Ge", "Ge", "Ge", "Ge", "Ge", "Ge", "Ge", "Ge", "Ge", "Ge", "Ge", "Ge", "Ge", "Ge", "Ge", "Ge", "Ge", "Ge", "Ge", "Ge", "Ge", "Ge", "Ge", "Ge", "Ge", "Ge", "Ge", "Ge", "Ge", "Ge", "Ge", "Ge", "Ge", "Ge", "Ge", "Ge", "Ge", "Ge", "Ge", "Ge", "Ge", "Ge", "Ge", "Ge", "Ge", "Ge", "Ge", "Ge", "Ge", "Ge"], "positions_A": [[0.08, 11.269, 0.959], [0.04, 1.244, 2.955], [1.942, 2.637, 2.862], [1.987, 4.101, 0.982], [0.077, -0.15, 4.839], [0.031, 1.256, 6.844], [1.998, 2.711, 6.869], [1.992, 4.079, 4.846], [0.08, 5.554, 0.901], [0.031, 6.941, 2.938], [1.993, 8.411, 2.939], [1.986, 9.796, 1.0], [0.013, 5.505, 4.894], [0.035, 6.942, 6.855], [1.992, 8.428, 6.818], [1.987, 9.764, 4.869], [3.913, 11.209, 0.889], [3.972, 1.252, 2.941], [6.068, 2.549, 2.928], [6.001, 4.128, 1.02], [3.92, 11.1, 4.89], [3.97, 1.258, 6.848], [5.999, 2.637, 6.818], [6.003, 4.082, 4.848], [3.913, 5.543, 0.914], [3.958, 6.942, 2.943], [5.99, 8.289, 2.915], [6.001, 9.825, 0.992], [3.985, 5.494, 4.89], [3.967, 6.942, 6.855], [6.004, 8.316, 6.822], [6.005, 9.774, 4.855], [0.072, 11.138, 8.835], [0.041, 1.251, 10.715], [1.944, 2.653, 10.634], [1.992, 4.08, 8.768], [0.071, -0.163, 12.602], [0.01, 1.306, 14.607], [1.996, 2.795, 14.723], [1.99, 4.064, 12.624], [0.075, 5.448, 8.79], [0.032, 6.937, 10.733], [1.993, 8.416, 10.692], [1.989, 9.762, 8.766], [0.01, 5.478, 12.69], [0.01, 6.995, 14.629], [1.994, 8.522, 14.629], [1.983, 9.764, 12.608], [3.93, 11.089, 8.795], [3.975, 1.263, 10.735], [6.071, 2.572, 10.698], [6.004, 4.087, 8.777], [3.923, 11.078, 12.677], [3.988, 1.304, 14.63], [5.997, 2.782, 14.718], [6.006, 4.068, 12.631], [3.925, 5.438, 8.797], [3.96, 6.939, 10.73], [5.992, 8.296, 10.701], [6.007, 9.773, 8.772], [3.992, 5.46, 12.671], [3.986, 6.991, 14.611], [5.996, 8.464, 14.713], [6.006, 9.772, 12.636], [7.991, 0.03, 16.742], [7.987, 1.597, 18.63], [1.996, 3.006, 18.654], [1.998, 4.295, 16.584], [7.988, 0.158, 20.621], [7.99, 1.571, 22.621], [1.995, 2.983, 22.652], [1.995, 4.395, 20.658], [7.988, 0.16, 24.619], [7.984, 1.566, 26.618], [1.995, 2.974, 26.65], [1.994, 4.393, 24.65], [7.989, 0.168, 28.621], [8.006, 1.46, 30.689], [1.995, 2.885, 30.54], [1.997, 4.425, 28.631], [7.991, 5.689, 16.744], [7.986, 7.239, 18.639], [1.995, 8.646, 18.637], [2.0, 9.94, 16.566], [7.989, 5.806, 20.628], [7.989, 7.223, 22.62], [1.994, 8.637, 22.645], [1.995, 10.044, 20.642], [7.988, 5.807, 24.612], [7.984, 7.22, 26.602], [1.995, 8.625, 26.648], [1.994, 10.046, 24.648], [7.99, 5.831, 28.602], [8.005, 7.1, 30.681], [1.994, 8.535, 30.57], [1.998, 10.063, 28.642], [3.994, 0.034, 16.757], [3.995, 1.598, 18.64], [5.991, 3.011, 18.65], [5.991, 4.292, 16.574], [3.993, 0.157, 20.624], [3.99, 1.571, 22.62], [5.99, 2.98, 22.647], [5.991, 4.396, 20.657], [3.992, 0.158, 24.612], [3.997, 1.568, 26.604], [5.99, 2.986, 26.641], [5.991, 4.396, 24.64], [3.992, 0.174, 28.602], [3.977, 1.456, 30.671], [5.992, 2.835, 30.521], [5.989, 4.413, 28.639], [3.993, 5.694, 16.736], [3.996, 7.241, 18.636], [5.992, 8.653, 18.658], [5.989, 9.939, 16.592], [3.992, 5.806, 20.625], [3.991, 7.223, 22.621], [5.99, 8.633, 22.649], [5.991, 10.046, 20.658], [3.991, 5.806, 24.614], [3.997, 7.221, 26.604], [5.99, 8.636, 26.634], [5.99, 10.05, 24.639], [3.99, 5.836, 28.608], [3.978, 7.099, 30.695], [5.993, 8.48, 30.528], [5.989, 10.05, 28.637]]}, "run_times": ["r²SCAN+rVV10 relaxation of a strained layer in VASP, 2 runs (4 to 32 atoms): 65 to 1,777 s each on 16 vCPUs (AMD EPYC, Intel Xeon).", "r²SCAN and HSE06 levels of a strained layer in VASP, 2 runs (4 to 32 atoms): 246 to 1,497 s each on 16 vCPUs (AMD EPYC, Intel Xeon).", "r²SCAN levels of a strained layer, without and with spin–orbit coupling, in VASP, 2 runs (4 to 32 atoms): 62 to 731 s each on 16 vCPUs (Intel Xeon).", "r²SCAN relaxation of the superlattice in VASP (128 atoms): 2,285 s on 60 vCPUs (Intel Xeon)."]}